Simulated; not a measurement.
{"formula": "K2PuF7", "space_group": "C2/c", "property": "magnetic ground state among collinear orders", "method": {"name": "r²SCAN+U (U = 1 eV on Pu)", "program": "dft", "known_error": "Our tests don't give its error for the magnetic order of a compound of Np or Pu, and it can choose the wrong order, or give one to a crystal that really has none."}, "notes": ["The moments are spins alone, and a site's is that within a sphere whose radius is about 0.4 of its atom's shortest bond.", "A label such as F1 counts that element's sites, in the structure's order.", "The values with spin–orbit coupling rest on a further run, with no atom moved and the spins started along c. All the others leave it out. A small change in an actinide's spin doesn't show that the coupling matters little.", "The moments on plutonium are the spins alone, without the orbital moment, which opposes the spin and is usually as large or larger. The real moments on plutonium, and their order, may be quite different, or they may vanish.", "With spin–orbit coupling a gap in r²SCAN+U is usually too narrow, so it needn't be nearer the real one than the gap without."], "caution": "Some of these results are doubtful; see the notes after them.", "values": {"magnetic_order": "ferromagnetic", "kind_of_order_is_decided_in_this_method": false, "net_moment_μB_per_formula_unit": 3.0, "magnetisation_T": 0.23, "site_moments_μB": {"Pu": 2.74, "F1": -0.03}, "with_spin_orbit": {"sizes_of_spin_moments_μB": {"Pu": 2.56}, "net_spin_moment_μB_per_formula_unit": 2.84}, "without_it_on_the_same_k_points": {"sizes_of_spin_moments_μB": {"Pu": 2.74}, "net_spin_moment_μB_per_formula_unit": 3.0}, "list_of_orders": [{"order": "parallel spins", "energy_meV_per_magnetic_atom": 0}, {"order": "spins opposed in none of the Pu–Pu pairs at 4.05 Å and half at 6.27 Å", "energy_meV_per_magnetic_atom": 0.0}, {"order": "spins opposed in none of the Pu–Pu pairs at 4.05 Å and all at 6.27 Å", "energy_meV_per_magnetic_atom": 0.2}, {"order": "spins opposed in half of the Pu–Pu pairs at 4.05 Å and none at 6.27 Å", "energy_meV_per_magnetic_atom": 0.3}, {"order": "spins opposed in all of the Pu–Pu pairs at 4.05 Å and half at 6.27 Å", "energy_meV_per_magnetic_atom": 0.6}]}, "structure": {"cell": {"a": 13.671, "b": 6.65, "c": 8.045, "beta": 125.49}, "sites": [["K", "8f", 0.1767, 0.0132, 0.246], ["Pu", "4e", 0, 0.5328, 0.25], ["F", "4e", 0, 0.8556, 0.25], ["F", "8f", 0.0778, 0.3684, 0.0691], ["F", "8f", 0.1131, 0.2816, 0.4328], ["F", "8f", 0.1779, 0.383, 0.8589]], "relaxed_in": "r²SCAN+U (U = 1 eV on Pu)", "starting_structure": "a calculated one from the Alexandria database"}, "ground_state": {"method": "r²SCAN+U", "program": "dft", "energy_above_hull_meV_per_atom": 4}, "notes_on_the_results": {"notes": ["By their coarse meshes of k-points, the list's energies can be several meV off.", "The lowest orders that were compared lie within 1 meV per magnetic atom of each other, so in this method the crystal would order only below about 10 K, if at all, unless other pairs of spins couple more strongly.", "The magnetic order is undecided, since the lowest states are too close to rank with confidence. One of them has opposed spins and no net moment, and the values are for another.", "This is the lowest state found from ten collinear starts. The list's distances and energies, per Pu, are from rougher runs with fewer k-points, on the structure relaxed from parallel spins. With the full k-points, and relaxed only where that promised a gain, the best other state lies within 0.1 meV per Pu of it. The gap depends on the order: in r²SCAN+U and on the same k-points, another state, with opposed spins and no net moment, has a gap that is 0.07 eV wider. The list leaves out further states, from +0.4 up.", "The electrons with a U may settle in several states, and this is the lowest that a search found in this cell."]}}